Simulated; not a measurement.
{"formula": "Au2GeS3", "space_group": "Cmc2_1", "property": "Bader charges", "method": {"name": "r²SCAN+rVV10, with Bader's analysis of the density", "program": "our DFT code", "known_error": "In our tests on over 100 crystals, our DFT code's and VASP's mean charges of an element differed by 0.01 e in the median, and by about 0.3 e at most, in perchlorates, where our DFT code's match a calculation with all the electrons."}, "notes": ["Sites are numbered by element in the order of the structure's list, and are given only where an element's atoms differ by 0.05 e or more.", "A Bader charge is not an oxidation state: in a salt it's usually smaller, and in an alloy it also counts how the atoms share the space.", "Our own script averages the atoms' charges, and gives any maximum of the density on a bond between two like atoms of a non-metal or metalloid to those atoms.", "The values leave out spin–orbit coupling."], "caution": "The crystal's structure or ground state is in some doubt; see the notes after the results.", "values": {"mean_charges_e": {"Au": 0.17, "Ge": 1.4, "S": -0.58}, "charges_of_unlike_sites_e": {"S1": -0.75, "S2": -0.5}, "mean_basin_volumes_Å3": {"Au": 25.0, "Ge": 13.1, "S": 25.1}}, "structure": {"cell": {"a": 11.521, "b": 7.906, "c": 6.072}, "sites": [["Au", "8b", 0.138, 0.0065, 0], ["Ge", "4a", 0, 0.3608, 0.334], ["S", "4a", 0, 0.376, 0.707], ["S", "8b", 0.1629, 0.2192, 0.2584]], "relaxed_in": "r²SCAN+rVV10", "starting_structure": "a calculated one from the Alexandria database"}, "ground_state": {"method": "r²SCAN+rVV10", "program": "our DFT code", "energy_above_hull_meV_per_atom": 49, "magnetic_order": "none"}, "notes_on_the_results": {"notes": ["The remaining notes are on the crystal's structure and ground state.", "Learned potentials relaxed some other structures of this formula and put them higher, and DFT didn't calculate them, so one may still be lower.", "At its size, the gap in r²SCAN+rVV10 is typically 20 to 40% too narrow, by our tests, and can be under half the real one."]}, "run_times": {"this_property": ["Our DFT code, r²SCAN+rVV10 single point with Bader charges (12 atoms, 144 k-points): 34 s on 4 vCPUs (AMD EPYC)."]}}